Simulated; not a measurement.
{"formula": "NaNb3O8", "space_group": "Ibam", "property": "dielectric response", "method": {"name": "r²SCAN perturbation theory, at 0 K", "program": "dft", "known_error": "In our tests against measurements, in r²SCAN, electronic permittivities over 5, in transition metals' compounds, were typically 16% too high (12 crystals), and static ones over 40 were from 6 to 130% too high, the largest worst (8, mostly measured at room temperature)."}, "notes": ["The indices and the reflectance, at normal incidence, hold well below the gap and above the vibrations, and the polarisability is by Clausius and Mossotti's relation. A single permittivity is a mean over directions, and the single index and the reflectance follow from the mean electronic permittivity. The principal indices are listed lowest first, and the birefringence is their spread.", "Tensors have x along a and y in the plane of a and b, and a Born tensor is that of the atom at its site's listed position, with a row for each direction of the field. An element's sites are numbered in the structure's order.", "The listed frequencies are harmonic, at Γ and transverse, with each degenerate set given once. Stability away from Γ wasn't calculated.", "The remaining notes are on the crystal's structure and ground state.", "A real form can lie above another if it is made at high pressure or temperature. DFT can also misrank two forms, as r²SCAN puts rutile above anatase, and hcp Co above bcc.", "The gap in r²SCAN is typically 20 to 30% too narrow, by our tests."], "structure": {"cell": {"a": 7.35, "b": 10.272, "c": 7.089}, "sites": [["Na", "4a", 0, 0, 0.25], ["Nb", "4b", 0.5, 0, 0.25], ["Nb", "8j", 0.2467, 0.2371, 0], ["O", "8j", 0.0183, 0.1653, 0], ["O", "8j", 0.1038, 0.5789, 0], ["O", "16k", 0.1992, 0.3619, 0.1995]], "relaxed_in": "r²SCAN", "starting_structure": "a measured one from the Crystallography Open Database"}, "values": {"static_permittivity": 44.1, "electronic_permittivity": 5.69, "ionic_permittivity": 38.4, "refractive_index": 2.39, "principal_refractive_indices": [2.367, 2.384, 2.405], "birefringence": 0.038, "reflectance_below_the_gap": 0.167, "electronic_polarisability_Å3_per_formula_unit": 19.5, "static_permittivity_tensor": [[57.5, 0, 0], [0, 53.0, 0], [0, 0, 21.9]], "electronic_permittivity_tensor": [[5.68, 0, 0], [0, 5.78, 0], [0, 0, 5.6]], "born_charges_e": [{"site": "Na", "mean": 1.19, "tensor": [[1.19, 0, 0], [0, 1.35, 0], [0, 0, 1.03]]}, {"site": "Nb1", "mean": 7.15, "tensor": [[6.46, 0, 0], [0, 8.24, 0], [0, 0, 6.75]]}, {"site": "Nb2", "mean": 6.57, "tensor": [[7.25, -0.78, 0], [-1.44, 6.2, 0], [0, 0, 6.25]]}, {"site": "O1", "mean": -2.48, "tensor": [[-4.67, -0.28, 0], [-0.47, -1.5, 0], [0, 0, -1.28]]}, {"site": "O2", "mean": -2.57, "tensor": [[-2.03, -1.42, 0], [-1.44, -2.92, 0], [0, 0, -2.76]]}, {"site": "O3", "mean": -2.84, "tensor": [[-2.18, 1.3, 0.45], [1.51, -3.29, -1.11], [0.57, -1.18, -3.05]]}], "infrared_active_frequencies_cm-1": [85, 97, 118, 132, 147, 152, 175, 206, 252, 260, 263, 306, 321, 334, 350, 370, 378, 431, 434, 501, 521, 559, 634, 674, 684, 774, 850], "permittivity_that_each_adds": [8.76, 1.74, 11.4, 2.58, 0.07, 0.4, 0.84, 0.86, 1.76, 1.3, 0.92, 0.7, 0.06, 1.0, 0.18, 1.03, 0.18, 0.11, 0.11, 1.65, 1.68, 0.4, 0.59, 0.02, 0.04, 0.06, 0.0], "other_optical_frequencies_cm-1": [111, 130, 135, 140, 143, 143, 166, 170, 187, 194, 202, 216, 225, 233, 245, 251, 262, 281, 297, 306, 310, 329, 363, 373, 396, 418, 435, 444, 445, 483, 490, 517, 520, 631, 668, 694, 714, 743, 772, 795, 833, 863], "highest_polar_longitudinal_frequency_cm-1": 863}, "ground_state": {"method": "r²SCAN", "program": "dft", "energy_above_hull_meV_per_atom": 13, "magnetic_order": "none"}, "notes_on_the_results": {"notes": ["Of the 38.4 that the ions add to the mean permittivity, 11.4 comes from the vibration at 118 cm⁻¹ (kinetic energy 69% O and 29% Nb) and 8.76 from that at 85 cm⁻¹ (71% O, 18% Nb and 11% Na). The polar vibrations' mean frequency, weighted by what each adds and taken over inverse squares, is 123 cm⁻¹.", "The lowest optical vibration's kinetic energy is 71% O, 18% Nb and 11% Na, and the highest one's 94% O.", "The structure's symmetry forbids piezoelectricity.", "The remaining notes are on the crystal's structure and ground state.", "The crystal lies 13 meV per atom above another structure of this formula, one built by analogy with a form of LiNb₃O₈, in space group P2_1/c."]}, "run_times": {"this_property": ["r²SCAN DFPT Γ-point phonons, permittivity and Born charges with their ground state (24 atoms, 72 k-points, further k-points of its own for the field's response): 3.8 min on 4 vCPUs (AMD EPYC)."]}}